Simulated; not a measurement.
{"formula": "K2Si2O5", "space_group": "Cc", "property": "point defect", "of": {"defect": "interstitial H"}, "method": {"name": "DD-RSH-CAM supercell at one k-point, with the atoms held where r²SCAN left them after a search in PBEsol, and corrected for its size", "program": "VASP 6.6.1, with our DFT code for the band gap and the permittivities, and pydefect 0.10.1 for the correction"}, "notes": ["Charges from +1 to −1 were calculated, in a supercell of 54 atoms whose images lie 10.0 Å apart. There, at one mean-value k-point, away from Γ, VASP relaxed eleven defect structures with PBEsol, and then, with r²SCAN, the best at each charge that the defect held. A relaxation stops, often at its first step in the second functional, once it is predicted to gain under 4 meV more in the first or 8 meV in the second, and that gain is counted. One that runs out of steps may have up to 50 meV left. The size correction (after Kumagai and Oba) uses a static permittivity of 5.5 to 7.3 by axis.", "VASP then ran DD-RSH-CAM on four of the defect's structures and on the perfect cell, with the atoms held. Those are the states that were stable in r²SCAN or might become so, and the hybrid hasn't tested any other charge. The valence-band top is the perfect cell's highest level, moved by r²SCAN's step from its k-point to the true top, and the gap of 9.1 eV is DD-RSH-CAM's by our DFT code. DD-RSH-CAM's share of exact exchange falls from 100% at short range to 42% at long range, which is the inverse of the crystal's electronic permittivity, and is half way between at 0.3 Å.", "Only its likeliest places were calculated, so a lower one may have been missed. Only the nearest neighbours are listed, so longer bonds may be left out.", "In our tests on nine oxides of Zn, Cd or main-group metals, DD-RSH-CAM's gap was always wider than the measured one, by 0.7 eV on average. So this gap may be too wide, and levels may lie nearer one edge or both than is given.", "The remaining notes are on the crystal's structure and ground state.", "The gap in r²SCAN is typically 20 to 30% too narrow, by our tests."], "caution": "Some of these results are doubtful; see the notes after them.", "values": {"host_band_gap_eV": 9.08, "stable_charges": [1, -1], "transition_levels": [{"charges": "+1/-1", "above_valence_band_eV": 6.65, "below_conduction_band_eV": 2.42}]}, "structure": {"cell": {"a": 16.445, "b": 11.258, "c": 9.958, "beta": 116.19}, "sites": [["K", "4a", 0, 0.015, 0], ["K", "4a", 0.0221, 0.2366, 0.7626], ["K", "4a", 0.0611, 0.4768, 0.9441], ["K", "4a", 0.1587, 0.2236, 0.6012], ["K", "4a", 0.3106, 0.2318, -0.0035], ["K", "4a", 0.363, 0.2413, 0.4082], ["Si", "4a", 0.1046, 0.2713, 0.2158], ["Si", "4a", 0.2007, 0.0269, 0.3541], ["Si", "4a", 0.2205, 0.4839, 0.8026], ["Si", "4a", 0.3284, 0.0175, 0.7001], ["Si", "4a", 0.3416, 0.4823, 0.6433], ["Si", "4a", 0.446, 0.2525, 0.8028], ["O", "4a", 0.0404, 0.298, 0.3023], ["O", "4a", 0.047, 0.2432, 0.0455], ["O", "4a", 0.1199, 0.058, 0.7625], ["O", "4a", 0.1614, 0.3804, 0.8191], ["O", "4a", 0.1658, 0.3915, 0.2402], ["O", "4a", 0.1791, 0.1705, 0.3202], ["O", "4a", 0.2374, 0.015, 0.5372], ["O", "4a", 0.2557, 0.4411, 0.677], ["O", "4a", 0.2907, 0.0039, 0.828], ["O", "4a", 0.3086, 0.4815, 0.4605], ["O", "4a", 0.3647, 0.1558, 0.7126], ["O", "4a", 0.3818, 0.3959, 0.22], ["O", "4a", 0.4004, 0.0818, 0.2235], ["O", "4a", 0.4155, 0.3716, 0.6954], ["O", "4a", 0.4641, 0.2762, 0.9689]], "relaxed_in": "r²SCAN", "starting_structure": "a measured one from the Crystallography Open Database"}, "ground_state": {"method": "r²SCAN", "program": "our DFT code", "energy_above_hull_meV_per_atom": 0, "magnetic_order": "none"}, "notes_on_the_results": {"notes": ["As the Fermi level rises through the gap, the defect's charge goes from +1 to −1. (+1/−1) lies 6.65 eV above the valence-band top and 2.42 eV below the conduction-band bottom. It takes more than one electron at once (negative U), and there the charge 0 lies 0.96 eV higher.", "Counting from the valence-band top, the study from r²SCAN's energies, in HSE06's gap of 6.2 eV, has (+1/0) at 4.05 eV; (0/−1) unsettled at 4.76 eV. That puts (+1/0) 2.12 eV below HSE06's conduction-band bottom. That study's energy at a charge of 0 isn't plain r²SCAN's, whose self-interaction tends to spread a carrier. The trapped electron's energy is taken from its orbital, as calculated in the same structure without that carrier.", "At a charge of +1, it has 1 O at 0.97 Å. At a charge of −1, it has 1 Si at 1.58 Å.", "With self-interaction taken out, the study in r²SCAN traps an electron 2.12 eV from the conduction-band bottom, at a charge of 0. Methods can differ by half an eV or more on such a carrier, even on one structure.", "Another form of this crystal is 4 meV per atom lower, so this one may be unstable to a distortion that this supercell can't hold."], "on_the_method": {"known_error": "This sort of defect wasn't checked systematically, but donors' levels deeper than 0.1 eV were 0.4 eV from measured ones on average, and anion vacancies' 0.2 eV."}}, "run_times": {"this_property": ["Our DFT code, r²SCAN DFPT permittivity and Born charges with their ground state (54 atoms, 12 k-points, further k-points of its own for the field's response): 66 s on 16 vCPUs (Intel Xeon).", "Our DFT code, RPA@r²SCAN dielectric matrix at one q-point with its ground state (54 atoms, 1 k-point, 3,450 empty bands, 100 eV screening cutoff): 5.0 min on 16 vCPUs (Intel Xeon).", "Our DFT code, DD-RSH-CAM single point (54 atoms, 9 k-points): 3.0 min on 32 vCPUs (AMD EPYC).", "Our DFT code, r²SCAN single point (54 atoms, 12 k-points): 25 s on 16 vCPUs (Intel Xeon).", "Our DFT code, HSE06 single point (54 atoms, 9 k-points): 2.9 min on 32 vCPUs (Intel Xeon).", "Our DFT code, r²SCAN single point with band energies (54 atoms, 3×3×3 k-mesh, bands at 4 k-points): 20 s on 16 vCPUs (Intel Xeon).", "Our DFT code, r²SCAN DFPT Γ-point phonons, permittivity and Born charges with their ground state (54 atoms, 12 k-points, further k-points of its own for the field's response): 6.5 min on 16 vCPUs (Intel Xeon).", "pydefect, finite-size charge corrections, 19 runs: 2 to 3 s each on 4 vCPUs, summing to 40 s.", "Its runs, timed or not, include those on the perfect crystal, and the semilocal search for the defect's structures."]}}